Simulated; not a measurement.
{"formula": "Nb2CSe2", "space_group": "R-3m", "property": "electric field gradients and quadrupole couplings", "method": {"name": "r²SCAN+rVV10", "program": "dft", "known_error": "In our tests on 74 crystals, 83 quadrupole couplings of various elements lay typically 10% from the measured ones, and within 25% four times in five, though small ones can be far off."}, "notes": ["The gradients are for atoms at rest. Vzz is the tensor's principal value of largest size. A coupling is the size of eQVzz/h, for the isotope's tabulated quadrupole moment Q (Stone, IAEA, INDC(NDS)-0833, 2021)."], "caution": "Some of these results are doubtful; see the notes after them.", "values": {"sites": {"Nb": {"Vzz_1e21_V_per_m2": -2.49, "asymmetry": 0.0, "Vzz_axis": "along c", "isotope": "93Nb", "quadrupole_coupling_size_MHz": 19.3, "highest_NQR_line_MHz": 3.22}, "C": {"Vzz_1e21_V_per_m2": 0.22, "asymmetry": 0.0}, "Se": {"Vzz_1e21_V_per_m2": -8.61, "asymmetry": 0.0}}}, "structure": {"cell": {"a": 3.326, "c": 27.357}, "sites": [["Nb", "6c", 0, 0, 0.3757], ["C", "3a", 0, 0, 0], ["Se", "6c", 0, 0, 0.2257]], "relaxed_in": "r²SCAN+rVV10", "starting_structure": "a calculated one from the Alexandria database"}, "ground_state": {"method": "r²SCAN+rVV10", "program": "dft", "energy_above_hull_meV_per_atom": 12, "magnetic_order": "none"}, "notes_on_the_results": {"notes": ["By Löwdin's projections, Nb's d orbitals hold 4.04 electrons, and dxy + dx²−y² − (dxz + dyz)/2 − dz² is −0.03, with z along the axis of Vzz. These counts move charge from anions to cations, so they compare only between sites with like neighbours, and to about 0.03 electron. A positive imbalance makes Vzz more positive, but uneven p orbitals, which aren't counted, often outweigh it.", "At C and Se, a coarser mesh of k-points may change the gradient by up to a quarter, or by 0.04 × 10²¹ V/m² where it is small.", "The remaining notes are on the crystal's structure and ground state.", "The crystal's relaxation moved far from the starting structure.", "The crystal's relaxation began in space group C2/m with 5 atoms in the primitive cell, and ended within 0.03 Å of the higher symmetry of space group R-3m.", "The crystal lies 12 meV per atom above another structure of this formula, one from our own calculations in space group P3m1."]}, "run_times": {"this_property": ["r²SCAN+rVV10 single point with electric field gradients, 2 runs (5 atoms): 17 s (5,000 k-points) and 19 s (2,166 k-points) on 16 vCPUs (Intel Xeon).", "r²SCAN+rVV10 single point (5 atoms, 1,125 k-points): 8 s on 16 vCPUs (AMD EPYC).", "Together these used 12 vCPU-minutes."]}}